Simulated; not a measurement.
{"formula": "Hg2TcCl8", "space_group": "C2/m", "property": "altermagnetism and spin splitting", "method": {"name": "r²SCAN+rVV10", "program": "dft", "known_error": "Its classing of a given order agreed with a second analysis for all 137 antiferromagnets in our tests, so it is as sure as the calculated order and structure."}, "notes": ["The values leave out spin–orbit coupling.", "The remaining notes are on the crystal's structure and ground state.", "Without a U, the gap in r²SCAN+rVV10 of a compound with moments on an open d shell can be several times too narrow.", "r²SCAN+rVV10 can choose the wrong magnetic order, or give one to a crystal that really has none."], "values": {"is_altermagnet": false, "largest_spin_moment_within_a_sphere_μB": 2.01}, "structure": {"cell": {"a": 11.59, "b": 7.85, "c": 6.358, "beta": 90.3}, "sites": [["Hg", "4g", 0, 0.2788, 0], ["Tc", "2c", 0, 0, 0.5], ["Cl", "4i", 0.1194, 0, 0.8039], ["Cl", "4i", 0.3616, 0, 0.152], ["Cl", "8j", 0.118, 0.2126, 0.3522]], "relaxed_in": "r²SCAN+rVV10", "starting_structure": "a calculated one from the Alexandria database"}, "ground_state": {"method": "r²SCAN+rVV10", "program": "dft", "energy_above_hull_meV_per_atom": 29, "magnetic_order": "antiferromagnetic"}, "notes_on_the_results": {"notes": ["In the calculated order, spins are opposed in all of the Tc–Tc pairs at 6.36 Å and in all at 7.00 Å. The real crystal's pattern can be another.", "It isn't an altermagnet, since a translation takes one spin's atoms to the other's, which makes the two spins' bands the same at every k-point. None of the orders that were searched is one."]}}